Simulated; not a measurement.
{"formula": "Ti11Ni4", "space_group": "P4_2/mnm", "property": "altermagnetism and spin splitting", "method": {"name": "r²SCAN", "program": "The DFT code and BoltzTraP2 26.3.1", "known_error": "Its classing of a given order agreed with a second analysis for all 137 antiferromagnets in our tests, and r²SCAN overstated the largest splitting by 40% in the one metal that we set against photoemission (Yang et al., arXiv:2405.12575)."}, "caution": "The crystal's structure or ground state is in some doubt; see the notes after the results.", "values": {"is_altermagnet": true, "largest_spin_moment_within_a_sphere_μB": 0.33, "wave_type": "d", "mean_splitting_in_the_top_1_eV_of_filled_states_eV": 0.017, "mean_splitting_in_the_bottom_1_eV_of_empty_states_eV": 0.02, "largest_splitting_in_those_filled_states_eV": 0.157, "largest_spin_polarisation_of_a_current_percent": 23, "is_clearly_below_other_sorts_of_order": false, "best_other_order_less_best_altermagnet_meV_per_magnetic_atom": 0.7}, "structure": {"cell": {"a": 9.46, "c": 4.961}, "sites": [["Ti", "2a", 0, 0, 0], ["Ti", "4f", 0.3961, 0.3961, 0], ["Ti", "8i", 0.1265, 0.4634, 0], ["Ti", "8j", 0.1926, 0.1926, 0.2602], ["Ni", "8i", 0.0606, 0.7436, 0]], "relaxed_in": "r²SCAN", "starting_structure": "a calculated one from the Open Quantum Materials Database"}, "ground_state": {"method": "r²SCAN", "program": "dft", "energy_above_hull_meV_per_atom": 5, "magnetic_order": "antiferromagnetic", "kind_of_order_is_decided_in_this_method": false}, "notes_on_the_results": {"notes": ["In the calculated order, spins are parallel out to 2.78 Å, and opposed in all of the Ti3–Ti3 pairs at 3.04 Å. An element's sites are numbered as they come in the structure. The real crystal's pattern can be another.", "It is an altermagnet, of d-wave type. No translation or inversion takes one spin's atoms to the other's, but a fourfold screw rotation does. So the two spins' bands are split, with a sign that changes across two surfaces through Γ. Of the orders that were searched, the best that isn't an altermagnet lies within 4 meV per magnetic atom of it, which is too close to rank. That compares the best order of each sort on the structure and k-points of the search's rougher runs, and so leaves out what each gains by relaxing. An order that alternates from cell to cell is no altermagnet. For each of the 5 distinct ways to double the cell, the one that is most like this order was also run, with no atom moved from this order's own relaxed structure. The lowest of those, which alternates across the (100) planes, lies within 4 meV per magnetic atom of it, which is too close to rank. The energy that is given for the best other order counts the lowest of the doubled cells too.", "The splittings leave out spin–orbit coupling, and are between each band and the same band of the other spin at its k-point. A mean splitting is over a mesh of 251 k-points that is skewed to keep off the planes where symmetry allows no splitting. The largest splitting found in the top 1 eV of the filled states is 0.16 eV, between −0.11 and +0.05 eV from the Fermi level, at a point near k = (0.3, 0.3, 0.39). Bands are paired in order of energy, which understates a splitting where they cross. By BoltzTraP2, at 300 K and with one relaxation time for both spins, a current is polarised by up to 23%, one way along [1 1 0] and the other way along [1 −1 0]. Here k is in the reciprocal axes of the conventional cell.", "The remaining notes are on the crystal's structure and ground state.", "The magnetic order is undecided, since the lowest states are too close to rank with confidence. DFT often gives a metal weak moments that the real one lacks, so this one's may not be real."]}, "run_times": {"this_property": ["r²SCAN single point with band energies (30 atoms, 192 k-points, bands at 125 k-points, spin-polarised): 3.2 min on 16 vCPUs (Intel Xeon).", "BoltzTraP2, band interpolation and Boltzmann transport for one spin (30 atoms, 24 bands, 90 irreducible k-points): 2 s on 16 vCPUs (AMD EPYC).", "r²SCAN single point, 6 runs (spin-polarised): from 41 s (30 atoms, 96 k-points) to 14 min (60 atoms, 48 k-points) on 16 vCPUs (Intel Xeon), summing to 33 min.", "Together these used 9.6 vCPU-hours."]}}